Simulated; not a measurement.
{"series": "Capture at the levels of Zn_Si in SiGe, ordered as zinc blende (the real alloy is random)", "what_changes": "the charge", "about": "These values are gathered from the members' own records, and the series may have further members that aren't given here. A pair of members is compared in the methods that have both. The methods disagree on it if two put it in opposite orders, each by more than any stated margin, and it's otherwise too close to tell if one is within that margin. Signs are counted likewise. A percentage is null where the mean size is within the margin. Agreement between methods doesn't show that they're right.", "quantities": [{"quantity": "the level above the valence band, in eV", "methods_and_checks": ["DFT, in supercells of 120 to 224 sites, with the screened hybrid HSE06, r²SCAN with 1/ε∞ of exact exchange (DD-r²SCAN), the middle-range hybrid HISS and plain r²SCAN. Each has its own band edges and its own curves, along the line between the two charges' minima. A small v is a vacancy. HSE06's levels passed their lab check, missing 55 measured ones, mostly in Si, Ge and GaN, by 0.13 eV on average (10% of the gap), while HISS's and r²SCAN's failed it. HSE06's differences within a host missed by 0.14 eV, nearly their own mean size, its only three in oxides were about 0.4 eV too shallow, and no gate oxide or silicon nitride was checked."], "members": [{"member": "(0/-1)", "note": "Its own record has further notes.", "HSE06": 0.16, "DD-r²SCAN": 0.18, "HISS": 0.16, "r²SCAN": 0.11}, {"member": "(-1/-2)", "HSE06": 0.39, "DD-r²SCAN": 0.38, "HISS": 0.52}], "agreement": {"margin": 0.03, "all methods": {"on_each_member's_sign": {"disagree": 0}, "on_each_pair's_order": {"disagree": 0}}, "DD-r²SCAN against HSE06": {"on_each_member's_sign": {"disagree": 0}, "on_each_pair's_order": {"disagree": 0}, "mean_difference": 0.005, "mean_absolute_difference_as_percent_of_the_mean_size": 5.5, "mean_absolute_difference_in_changes_between_members_as_percent_of_their_mean_size": 13.0}, "HISS against HSE06": {"on_each_member's_sign": {"disagree": 0}, "on_each_pair's_order": {"disagree": 0}, "mean_difference": 0.065, "mean_absolute_difference_as_percent_of_the_mean_size": 23.6, "mean_absolute_difference_in_changes_between_members_as_percent_of_their_mean_size": 56.5}}}, {"quantity": "the mean of the two charges' relaxation energies, in eV", "methods_and_checks": ["DFT, in supercells of 120 to 224 sites, with the screened hybrid HSE06, r²SCAN with 1/ε∞ of exact exchange (DD-r²SCAN), the middle-range hybrid HISS and plain r²SCAN. Each has its own band edges and its own curves, along the line between the two charges' minima. A small v is a vacancy. These missed their lab check: 20 in HSE06, mostly in GaN, were too large by 0.17 eV on average (53% of their mean), as an offset and not a factor, though changes within a host were good to 28%."], "members": [{"member": "(0/-1)", "note": "Its own record has further notes. r²SCAN's rests on an extended curve.", "HSE06": 0.05, "DD-r²SCAN": 0.04, "r²SCAN": 0.02}, {"member": "(-1/-2)", "note": "HSE06's and DD-r²SCAN's rest on an extended curve."}]}, {"quantity": "the classical barrier to capturing a hole, in eV, where the level is in the gap and the curves give one under 2.5"}]}